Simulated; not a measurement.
{"what": "The passage of one Sn atom through monolayer 1H-MoS₂ with a vacancy of one Mo and three of its S neighbours (cut from the upper face).", "series": ["Metals through monolayer 1H-MoS₂ with a vacancy of one Mo and three of its S neighbours (cut from the upper face) (the metal changes)", "Sn through openings in monolayer 1H-MoS₂ (the opening changes)"], "method": "Plane-wave PAW DFT in our DFT code, with a smooth cutoff about 450 eV, Gaussian smearing of 0.01 eV, a dipole correction and a search for lower electronic states at each minimum and top. Structures, and every value that names no other method, are from r²SCAN+rVV10 on Γ alone, at its own lattice constant. The values of HSE06+rVV10, rev-vdW-DF2, RPBE are single points at those structures, and not their own minima or saddles. HSE06's rVV10 has our DFT code's own fitted damping. RPBE has no dispersion. Each value under energies includes the change that r²SCAN+rVV10 gave on a Γ-centred 3×3 k-mesh. The periodic cell is neutral, with one guest, and the sheet free-standing, with no substrate, metal film or field. Energies are static, with no zero-point or thermal terms, and with collinear spin and no spin–orbit coupling.", "search": "The learned potential PET-MAD-S 1.6 proposed the structures: it dropped the atom on up to ten spots of each face (or of one, where they're alike) and put it at 16 random places in the sheet, all within 2.4 Å of the defect's middle, and relaxed 9 ways through, of which 1 had its minima relaxed in DFT. The minima and tops given here were then relaxed in r²SCAN+rVV10, with every atom free and the cell fixed, the tops by a climbing elastic band. The atom was also dropped into the widest channel in r²SCAN+rVV10 itself. The path is the lowest over all those hops, which may be joined through copies by symmetry. Hops that looked far lower than the highest weren't climbed. No path was tried on which the atom stays behind in place of one of the sheet's, so a lower route may exist.", "lab_check": "The barriers are unchecked, as we found no measured one for a metal's passage through a known opening. Against related measurements, mostly on supported sheets or bulk crystals, r²SCAN+rVV10 missed two of our marks. Taking a top under the free atom's energy plus 0.3 eV as passable, it gave 4 of 5 reported outcomes (3 of them inferred with DFT's help), but not the only one that was blocked, Au at bilayer silica. For K on graphene it gave a binding 46% (0.46 eV) stronger, and a height just over 7% lower, than those on graphite, against marks of 25% and 7%. It met our marks on 6 bond lengths in graphene's holes (1.2% off on average; 4 are EXAFS fits of N-doped carbon powders) and on adatoms' sites and magnetism (5 of 6 right, but not Co's site).", "known_errors": "The search can miss a lower path or minimum. A second one, with other random starts and twice the effort, moved 5 of 58 random cases' barriers by over 0.1 eV: one down by 0.4 eV (53%), and four up by 8 to 14%. Another learned potential led DFT to a barrier over 0.1 eV lower in 2 of 27 (by 4 to 5%), and to such a deeper minimum in 1 of 28 (by 7% of its binding). Cells about twice as large moved 10 barriers by 0.05 eV on average (1.5% of their mean, but 45% of the smallest), and their binding energies by up to 7%, though the cases that depend most on the k-mesh weren't among them. In 4 cases VASP, on the same structures, differed by up to 0.02 eV in the barrier (at most 8%) and up to 0.13 eV in the binding energy (29% of that one).", "definitions": "A minimum counts if the guest has pulled none of the sheet's atoms from its place and lies within 3.2 Å of the defect's axis, or else only where no other was found. A landing is the lowest such one that an atom dropped from that side relaxed into, which can lie within the sheet, or at which the proposed paths stopped at over 2.1 Å from the middle on that side, if the way from there has the same top. A barrier is the path's top over that landing, so it leaves out the energy to get away again afterwards. The binding energy is the free atom's and the empty sheet's, less that of the deepest minimum that counts, which needn't lie on the path. A height is over the sheet's middle plane, as that lies about the atom. The solid metal is β-Sn.", "empty_sheet": {"cell": "Mo26S51", "unstrained_lattice_constant_A": 3.172, "faces_are_alike": false, "widest_straight_channel_radius_to_the_nuclei_A": 1.73, "cell_moment_muB": {"r²SCAN+rVV10": 0.0, "HSE06+rVV10": 0.0, "rev-vdW-DF2": 0.0, "RPBE": 0.0}, "highest_filled_and_lowest_empty_level_from_the_upper_vacuum_eV": {"r²SCAN+rVV10": [-5.88, -4.88], "HSE06+rVV10": [-6.18, -4.74]}, "about": "This is the lowest form that was found from starts near the plain cut. One whose atoms have hopped to other sites could be lower.", "largest_move_as_the_opening_relaxed_A": 2.43, "rebuilt": "Its lowest form that was found, which is used here, has moved one S from a height of -1.6 to 0.8 Å."}, "free_atom_moment_muB": {"r²SCAN+rVV10": 2.0, "HSE06+rVV10": 2.0, "rev-vdW-DF2": 2.0, "RPBE": 2.0}, "outcome": "In r²SCAN+rVV10 the opening holds the atom 2.1 eV more tightly than the perfect sheet does, so getting away costs more than passing.", "energies": {"barrier_from_above_eV": {"r²SCAN+rVV10": 0.47, "HSE06+rVV10": 0.38, "rev-vdW-DF2": 0.48, "RPBE": 0.53}, "barrier_from_below_eV": {"r²SCAN+rVV10": 0.71, "HSE06+rVV10": 0.47, "rev-vdW-DF2": 0.78, "RPBE": 0.86}, "binding_energy_eV": {"r²SCAN+rVV10": 3.33, "HSE06+rVV10": 3.42, "rev-vdW-DF2": 3.35, "RPBE": 2.58}, "top_over_the_free_atom_eV": {"r²SCAN+rVV10": -2.62, "HSE06+rVV10": -2.95, "rev-vdW-DF2": -2.57, "RPBE": -1.72}, "deepest_minimum_over_the_solid_metal_eV": {"r²SCAN+rVV10": 0.06}, "top_over_the_solid_metal_eV": {"r²SCAN+rVV10": 0.77}, "deepest_minimum_over_an_adatom_on_the_perfect_sheet_eV": {"r²SCAN+rVV10": -2.14, "HSE06+rVV10": -2.27, "rev-vdW-DF2": -2.14, "RPBE": -1.95}, "top_over_an_adatom_on_the_perfect_sheet_eV": {"r²SCAN+rVV10": -1.43, "HSE06+rVV10": -1.79, "rev-vdW-DF2": -1.36, "RPBE": -1.09}}, "rates": {"about": "log₁₀ of the passages a second of an atom at the upper landing, by Arrhenius's law with an assumed, and not calculated, attempt frequency of 10¹³ per second. It leaves out getting away on the far side, and the atom's leaving by easier ways.", "at_100_C": {"r²SCAN+rVV10": 6.7, "HSE06+rVV10": 7.9, "rev-vdW-DF2": 6.5, "RPBE": 5.8, "spread_in_decades": 2.0}, "at_400_C": {"r²SCAN+rVV10": 9.5, "HSE06+rVV10": 10.2, "rev-vdW-DF2": 9.4, "RPBE": 9.0, "spread_in_decades": 1.1}}, "landing_from_above": {"height_A": 2.12, "nearest_neighbours_A": {"S": [2.87], "Mo": [2.91, 2.97]}, "guest_hirshfeld_moment_muB": 0.22, "guest_bader_charge_e": 0.62, "largest_move_of_a_sheet_atom_A": 0.41, "cell_moment_muB": {"r²SCAN+rVV10": 2.0, "HSE06+rVV10": 2.0, "rev-vdW-DF2": 2.0, "RPBE": 2.0}, "highest_filled_and_lowest_empty_level_from_the_upper_vacuum_eV": {"r²SCAN+rVV10": [-5.48, -5.08], "HSE06+rVV10": [-5.78, -4.93]}}, "landing_from_below": {"nearest_neighbours_A": {"S": [2.67, 2.67], "Mo": [3.19, 3.19]}, "guest_hirshfeld_moment_muB": 0.0, "guest_bader_charge_e": 0.7, "largest_move_of_a_sheet_atom_A": 0.58, "cell_moment_muB": {"r²SCAN+rVV10": 0.0, "HSE06+rVV10": 0.0, "rev-vdW-DF2": 0.0, "RPBE": 0.0}, "highest_filled_and_lowest_empty_level_from_the_upper_vacuum_eV": {"r²SCAN+rVV10": [-5.62, -5.05], "HSE06+rVV10": [-5.85, -4.95]}}, "top_of_the_path": {"height_A": 1.29, "nearest_neighbours_A": {"S": [2.61], "Mo": [2.8, 2.94]}, "guest_hirshfeld_moment_muB": 0.28, "guest_bader_charge_e": 0.58, "largest_move_of_a_sheet_atom_A": 0.48, "cell_moment_muB": {"r²SCAN+rVV10": 2.0, "HSE06+rVV10": 2.0, "rev-vdW-DF2": 2.0, "RPBE": 2.0}, "highest_filled_and_lowest_empty_level_from_the_upper_vacuum_eV": {"r²SCAN+rVV10": [-5.39, -5.08], "HSE06+rVV10": [-5.66, -4.92]}, "energy_of_bending_the_sheet_alone_eV": 0.79}, "path": {"about": "From above to below, in r²SCAN+rVV10, without the finer mesh. Energies count from the landing from above, and the images' include the smearing's entropy.", "steps": [{"minimum_eV": 0.0, "height_A": 2.12, "nearest_neighbours_A": {"S": [2.87], "Mo": [2.91, 2.97]}}, {"hop": "climbed", "top_eV": 0.49, "images_height_A": [2.12, 1.87, 1.29, 0.54, 0.17], "images_eV": [0.0, 0.24, 0.49, 0.19, 0.08], "images_cell_moment_muB": [2.0, 2.0, 2.0, 0.0, 0.0]}, {"minimum_eV": 0.08, "height_A": 0.17, "nearest_neighbours_A": {"S": [2.49, 2.52, 2.59], "Mo": [2.79, 2.81, 3.1]}}, {"hop": "climbed", "top_eV": 0.49, "images_height_A": [0.17, -0.19, -0.76, -1.29, -1.6, -1.84, -2.22, -2.7], "images_eV": [0.08, 0.15, 0.39, 0.49, 0.33, 0.07, 0.09, -0.23], "images_cell_moment_muB": [0.0, 0.0, 0.0, 0.0, 0.0, 0.0, 0.0, 0.0]}, {"minimum_eV": -0.23, "nearest_neighbours_A": {"S": [2.67, 2.67], "Mo": [3.19, 3.19]}}], "crosses_this_far_from_the_axis_A": 0.5}, "structures": {"about": "Cartesian positions in Å, from r²SCAN+rVV10, of the guest and of 24 of the sheet's atoms about its way.", "cell": [[14.276, 8.242, 0.0], [-14.276, 8.242, 0.0], [0.0, 0.0, 17.0]], "empty": ["Mo 3.17 0.05 -0.02", "Mo -4.74 2.74 -0.04", "S -3.02 1.74 1.44", "S -3.20 1.85 -1.69", "S 1.18 -0.68 0.83", "Mo -1.60 2.76 -0.19", "S 0.07 1.60 -1.20", "S -1.56 4.50 1.46", "S -1.61 4.60 -1.66", "Mo 1.65 2.79 -0.08", "S 3.13 1.86 1.53", "S 3.20 1.80 -1.61", "S 1.57 4.56 1.51", "S 1.64 4.57 -1.62", "Mo -1.59 -2.82 -0.08", "S -0.04 -3.64 1.53", "S 0.04 -3.67 -1.61", "Mo 1.54 -2.77 -0.02", "S -3.16 -3.64 1.51", "S -3.14 -3.70 -1.62", "S -4.68 -0.89 1.46", "S -4.79 -0.90 -1.66", "Mo -3.19 0.00 -0.19", "S -1.35 -0.86 -1.20"], "landing_from_above": ["Sn -1.48 -0.94 2.08", "Mo 3.13 0.05 0.02", "Mo -4.72 2.75 -0.05", "S -3.02 1.78 1.46", "S -3.16 1.85 -1.67", "S 1.12 -0.73 0.88", "Mo -1.57 2.78 -0.15", "S 0.05 1.49 -1.05", "S -1.56 4.54 1.48", "S -1.60 4.59 -1.65", "Mo 1.64 2.77 -0.05", "S 3.12 1.86 1.57", "S 3.18 1.79 -1.58", "S 1.56 4.57 1.53", "S 1.63 4.55 -1.60", "Mo -1.60 -2.79 -0.17", "S -0.04 -3.62 1.49", "S 0.09 -3.65 -1.65", "Mo 1.60 -2.78 -0.02", "S -3.15 -3.62 1.48", "S -3.21 -3.71 -1.65", "S -4.68 -0.91 1.47", "S -4.79 -0.93 -1.65", "Mo -3.17 0.00 -0.18", "S -1.53 -0.94 -1.56"], "landing_from_below": ["Sn 1.08 -0.63 -2.39", "Mo 3.09 0.01 0.01", "Mo -4.74 2.74 -0.06", "S -3.04 1.76 1.44", "S -3.20 1.85 -1.72", "S 1.35 -0.78 1.37", "Mo -1.60 2.71 -0.18", "S 0.13 1.58 -1.22", "S -1.55 4.48 1.44", "S -1.60 4.56 -1.66", "Mo 1.64 2.80 -0.08", "S 3.11 1.86 1.54", "S 3.17 1.77 -1.60", "S 1.56 4.58 1.52", "S 1.64 4.58 -1.63", "Mo -1.61 -2.82 -0.07", "S -0.06 -3.63 1.54", "S 0.05 -3.63 -1.60", "Mo 1.54 -2.68 0.02", "S -3.19 -3.65 1.52", "S -3.14 -3.71 -1.63", "S -4.65 -0.90 1.44", "S -4.75 -0.89 -1.66", "Mo -3.15 0.04 -0.18", "S -1.30 -0.90 -1.22"], "top_of_the_path": ["Sn -0.85 0.31 1.40", "Mo 3.24 0.00 -0.04", "Mo -4.80 2.78 -0.06", "S -3.25 1.90 1.55", "S -3.20 1.86 -1.61", "S 1.48 -0.84 1.16", "Mo -1.63 2.75 -0.04", "S 0.05 1.70 -1.40", "S -1.58 4.54 1.53", "S -1.59 4.54 -1.61", "Mo 1.57 2.78 -0.08", "S 3.11 1.84 1.50", "S 3.16 1.79 -1.62", "S 1.56 4.55 1.52", "S 1.61 4.56 -1.60", "Mo -1.53 -2.79 -0.01", "S 0.00 -3.67 1.56", "S 0.02 -3.66 -1.61", "Mo 1.58 -2.82 -0.03", "S -3.14 -3.63 1.55", "S -3.11 -3.65 -1.56", "S -4.74 -0.88 1.53", "S -4.74 -0.92 -1.62", "Mo -3.24 0.08 -0.04", "S -1.33 -0.82 -1.19"]}, "run_times": ["relaxation with r²SCAN+rVV10 in our DFT code (3 atoms): 6 s on 8 vCPUs (AMD EPYC).", "starting structures, relaxed by the learned potential PET-MAD-S 1.6 (77 atoms): 66 s on 4 vCPUs (AMD EPYC).", "r²SCAN+rVV10 relaxations in our DFT code, with searches for lower electronic states, 33 runs (77 to 78 atoms): 94 to 1,268 s each on 16 vCPUs (AMD EPYC, Intel Xeon, Intel Xeon 6975P-C).", "a search for resting places and paths, by the learned potential PET-MAD-S 1.6 (78 atoms): 566 s on 8 vCPUs (AMD EPYC).", "r²SCAN+rVV10 climbing elastic band in our DFT code, with a search for lower electronic states at its top, 2 runs (78 atoms): 1,072 to 2,060 s each on 16 vCPUs (AMD EPYC).", "single points in our DFT code, with searches for lower electronic states, by r²SCAN+rVV10, rev-vdW-DF2, RPBE, 5 runs (1 to 78 atoms): 136 to 2,815 s each on 16 vCPUs (AMD EPYC, Intel Xeon, Intel Xeon Platinum 8375C).", "HSE06+rVV10 single point in our DFT code, started from r²SCAN+rVV10's, with searches for lower electronic states, 3 runs (78 atoms): 4,779 to 5,867 s each on 16 vCPUs (Intel Xeon).", "single points in our DFT code, with searches for lower electronic states, by r²SCAN+rVV10 (77 atoms): 304 s on 16 vCPUs (Intel Xeon 6975P-C).", "HSE06+rVV10 single point in our DFT code, started from r²SCAN+rVV10's, with searches for lower electronic states, 2 runs (1 to 77 atoms): 23 to 110 s each on one H200.", "r²SCAN+rVV10 relaxation of the solid metal in our DFT code (2 atoms): 20 s on 8 vCPUs (AMD EPYC)."]}